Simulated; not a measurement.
{"step": "Ru(C2H5)Cp(CO)2* + O* → Ru(C2H4)Cp(CO)2* + OH*", "covered_by": "O*, 12 in the cell, or 7.5 a nm²", "abbreviations": {"Cp": "cyclopentadienyl, C5H5"}, "face": "Ru(0001)", "about": "Part of a network of reactions for the thermal atomic layer deposition of Ru on itself. The slab was cut from the crystal at rev-vdW-DF2's lattice (a = 2.711, c = 4.276 Å), and is 6.4 Å thick, with its lowest 50% of atoms held. In rev-vdW-DF2's tests of this slab with Cl, CO and an adatom, a finer k-mesh than the energies' moved an energy of adsorption by up to 0.01 eV (0.5%), a wider cell (where the site was the same) by 0.01 eV (0.6%), and more held layers by 0.07 eV (3.3%), where the percentages are of those energies' mean size.", "method": "Plane-wave PAW DFT in our DFT code. rev-vdW-DF2 made the structures and vibrations, from starts that learned potentials proposed, and r²SCAN+rVV10, optB88-vdW and RPBE are single points on those structures. optB88-vdW is close kin to rev-vdW-DF2, so their agreement shows little. RPBE has no dispersion, so it binds large fragments too weakly, to the slab and to each other. A star marks what is adsorbed. Energies are electronic, with no zero-point energy unless they say so. PET-MAD ran with D3 dispersion. The slab is Ru100, with its lowest 50 atoms held, in a cell of 1.59 nm² by 25 Å, with a dipole correction. Its k-mesh is 2×2 shifted for structures and 3×3 shifted for energies, which are extrapolated from a Gaussian smearing of 0.2 eV. Each energy had a search for lower electronic states. rev-vdW-DF2's also tested for a magnet, and the other methods have spin only where it found one. In a bond or a structure the slab's atoms are marked (s) and the layer's (l), and z is from the slab's highest atom under the layer alone. Atoms count as bonded within 1.22 times the sum of their covalent radii plus 0.1 Å, and hollows of different stacking aren't told apart. Wavenumbers are with the slab held still, so by the reduced mass the stretch of a bond to one of its atoms is too low, by up to about half where that atom is much the lighter. The layer is held still too, so the stretch of a heavy atom's bond to one of its light atoms can be several times too low. The layer's copies are spectators, and whatever the equation names is added to them. Every structure has that same count, which stay whole on the slab but are arranged anew, and its energy is taken against the layer alone, as its own search arranged it, which needn't be the lowest way. What is added can squeeze the spectators into the rest of a small cell, which can cost more than on a wide face at this coverage. Only a metal atom that is added, bare or in a complex, may bond to spectators, and not if one of its ligands is their like. Any other bond to one counts as another species, and so as another step. Whether such a layer would form, or last at a process's temperature, isn't tested here. Each reactant and product is at its lowest found, in a cell of its own with the whole layer. But Ru(C2H5)Cp(CO)2* was sought by landing the free molecule, so a lower form may lie behind a barrier. A path may pass through such a form, and the values still count from the given one.", "the_layer_alone_in_rev-vdW-DF2": {"copies_by_their_bonds": {"O to 3 Ru": 12}}, "search": "The learned potential PET-MAD began 18 scans and 40 guesses with the bonds half made, tried tops in 112 further arrangements of the spectators, and refined the lowest. Another search began from a low pose of Ru(C2H5)Cp(CO)2* that DFT had relaxed. DFT tried only the lowest few paths, and a lower one may exist. Moves between sites, of the spectators too, are taken to be faster than the step.", "known_errors": ["Against 15 barriers of small molecules on Ru, Rh, Ir and NiAl, derived from measurements (three are those of functionals that match molecular beams, one of them RPBE), the mean absolute error was 0.41 eV (46% of the mean size) in rev-vdW-DF2, 0.50 (55%) in r²SCAN+rVV10, 0.35 (39%) in optB88-vdW and 0.16 (18%) in RPBE. On average rev-vdW-DF2 put the 7 from the gas 0.56 eV (77%) too low, the 5 splittings on the surface 0.29 eV (31%) too low and the 3 recombinations 0.28 eV (22%) too high. In rev-vdW-DF2, 29 differences between them of over 0.2 eV (0.87 on average) were 58% off, and 86% had the right sign. So rev-vdW-DF2 missed our pass mark (0.2 eV and 25%, with differences under 50% off and 85% right in sign). RPBE met it. Trends between faces are barely tested. No measured case had a halogen, a precursor or a large ligand, or was on Mo or a silicide.", "In all 26 whole reactions that were checked against tabulated enthalpies (of metal halides, carbonyls and RuO₄), all four methods put the way from the gaseous precursor to the film too far uphill, by a mean 1.6 to 1.9 eV a molecule (47% to 57% of the mean size). Their spread doesn't show this error, and how it's shared among the steps is unknown.", "That check is of clean faces. Among spectators only two values were checked, water's binding among O on Ru and CO's barrier to burning among O on Rh (with 0.44 of a layer, against the measured 0.5), and the mean absolute error was 0.18 eV (20% of the mean size) in rev-vdW-DF2, 0.33 (37%) in r²SCAN+rVV10, 0.18 (21%) in optB88-vdW and 0.27 (30%) in RPBE. These are too few for a pass.", "A lower arrangement may exist. A fragment that is no step's reactant has seldom had such a start.", "Of 161 random states and tops on covered faces, a search twice as long from another seed found one lower by over 0.1 eV for 29 (18%), by 1.12 eV at most, and only a higher one for 25. It found one for 1 of the 2 that had none.", "In 14 random cases with no spin in the narrower cells, VASP's r²SCAN+rVV10 gave the saddles' heights over their two ends within 0.008 eV of this program's on average (1.0% of their mean size), and 0.04 eV at worst."], "outcome": "The top is a saddle that was converged on DFT's forces, with a negative curvature along its mode. DFT relaxations from its two sides gave the structures before and after it. Those could stop at 0.05 eV/Å, so either may be a shelf and no true minimum.", "top_above_the_reactants_eV": {"covered": {"rev-vdW-DF2": 1.94, "r²SCAN+rVV10": 1.86, "optB88-vdW": 1.92, "RPBE": 2.3, "range": "0.44 eV, 22% of their mean size (0.08 eV without RPBE)"}, "clean": {"rev-vdW-DF2": 1.67, "r²SCAN+rVV10": 1.72, "optB88-vdW": 1.74, "RPBE": 1.99}}, "rise_of_the_top_from_the_clean_face_eV": {"rev-vdW-DF2": 1.63, "r²SCAN+rVV10": 1.76, "optB88-vdW": 1.51, "RPBE": 1.62, "range": "0.25 eV, 15% of their mean size (0.25 eV without RPBE)", "signs": "agree"}, "rates": {"about": "By transition-state theory, at kT/h over the highest in free energy of the top and the two sides, with no tunnelling, diffusion or count of equivalent paths. Where two fragments meet, a constant is per site, and is to be multiplied by both coverages. The adsorbate's atoms vibrate harmonically on a rigid slab, with imaginary modes and those under 50 cm⁻¹ raised to that, which understates the entropy of what is loosely bound. They leave out the layer's own vibrations and the entropy of its arrangements. The products apart have no energy here, so no rise to them is counted.", "°C": [200, 300, 400], "forward": {"rev-vdW-DF2_zero_point_change_to_the_top_eV": -0.26, "rev-vdW-DF2_prefactor_over_the_top_at_300_°C_per_s": "8.2e+12", "log10_rate_constant_per_s": {"rev-vdW-DF2": [-5.1, -1.9, 0.4], "r²SCAN+rVV10": [-4.2, -1.1, 1.0], "optB88-vdW": [-4.9, -1.7, 0.6], "RPBE": [-8.9, -5.0, -2.3], "range": [4.7, 3.9, 3.3], "range_without_RPBE": [0.9, 0.8, 0.6]}}}, "in_rev-vdW-DF2": {"apart": {"Ru(C2H5)Cp(CO)2*": "Ru to 3 Ru; C to 3 Ru (×2); O to 1 Ru (×2)", "O*": "O to 3 Ru"}, "along_the_path": {"before": {"eV_against_the_top_on_the_structures_mesh": -1.4, "parting_C5–H6_Å": 1.1, "forming_H6–O23_Å": 3.6, "bonded": "Ru to 3 Ru; C to 1 Ru; C to 3 Ru; O to 1 Ru; O to 3 Ru"}, "top": {"eV_against_the_top_on_the_structures_mesh": 0.0, "parting_C5–H6_Å": 1.55, "forming_H6–O23_Å": 1.12, "bonded": "Ru to 2 Ru; H to 1 Ru; C to 1 Ru; C to 2 Ru; O to 1 Ru; O to 3 Ru"}, "after": {"eV_against_the_top_on_the_structures_mesh": -0.37, "parting_C5–H6_Å": 2.88, "forming_H6–O23_Å": 0.98, "bonded": "Ru to 2 Ru; C to 1 Ru; C to 2 Ru; O to 1 Ru; O to 3 Ru"}}, "at_the_top": {"bonds_to_the_slab_Å": {"Ru1–Ru(s)": [2.72, 2.83], "H4–Ru(s)": [1.86], "C19–Ru(s)": [1.94], "C21–Ru(s)": [2.03, 2.41], "O22–Ru(s)": [2.21], "O23–Ru(s)": [2.1, 2.11, 2.22]}, "own_bonds_Å": {"Ru1–C2": 2.23, "C2–H4": 1.2, "C2–C5": 1.43, "Ru1–C9": 2.21, "Ru1–C11": 2.18, "C9–C11": 1.43, "Ru1–C13": 2.23, "C11–C13": 1.44, "Ru1–C15": 2.33, "C13–C15": 1.43, "Ru1–C17": 2.33, "C9–C17": 1.44, "C15–C17": 1.42, "Ru1–C19": 2.27, "C19–O20": 1.18, "Ru1–C21": 1.98, "C21–O22": 1.23}, "bader_charge_e": -0.82, "bader_charges_e": {"Ru1": 0.67, "C2": -0.15, "C5": -0.16, "C9": -0.09, "C11": -0.09, "C13": -0.08, "C15": -0.07, "C17": -0.1, "C19": 0.73, "O20": -1.1, "C21": 0.55, "O22": -1.08, "O23": -0.95}, "work_function_eV": {"the_layer_alone": 6.06, "with_it": 4.95}, "wavenumbers_cm-1": "834i 44 54 71 93 99 124 138 164 186 207 228 260 268 280 300 313 320 338 356 375 391 402 417 436 445 472 525 554 569 572 578 796 811 821 832 859 914 921 932 953 985 987 998 1040 1047 1053 1094 1102 1166 1243 1281 1335 1339 1364 1398 1408 1440 1523 1803 1889 3008 3015 3106 3118 3127 3139 3146 3157", "to_the_nearest_spectators_Å": ["H18–O(l) 2.49", "H10–O(l) 2.50", "C19–O(l) 2.86"], "structure_Å": "Ru1 0.00 0.00 2.39; C2 0.45 2.14 2.84; H3 -0.47 2.69 3.06; H4 0.60 2.36 1.66; C5 1.59 2.63 3.54; H6 2.33 3.40 2.42; H7 1.41 3.40 4.30; H8 2.48 2.02 3.68; C9 -1.43 -1.24 3.54; H10 -2.47 -1.31 3.25; C11 -0.84 -0.25 4.39; H12 -1.37 0.56 4.89; C13 0.56 -0.54 4.49; H14 1.30 0.04 5.03; C15 0.82 -1.72 3.73; H16 1.80 -2.19 3.59; C17 -0.40 -2.17 3.15; H18 -0.55 -3.08 2.57; C19 2.21 0.07 1.86; O20 3.01 0.11 2.72; C21 -1.55 0.96 1.62; O22 -2.38 1.77 2.01; O23 2.81 3.70 1.46; Ru(s) 1.56 -0.07 0.04; Ru(s) -1.12 -0.08 -0.08; Ru(s) 0.20 2.26 -0.15; Ru(s) -2.53 2.28 -0.14; Ru(s) 1.61 4.55 -0.06; Ru(s) 2.90 2.35 -0.15; Ru(s) 4.18 4.59 -0.05; O(l) -2.46 -3.93 1.21; O(l) -3.85 -1.59 1.17; O(l) 4.34 -1.69 1.12"}}, "notes": ["Some of the clean face's values are from a cell of another width."], "doubts": ["Some of these results are doubtful; see the notes after them."], "notes_on_the_results": {"doubts": ["In rev-vdW-DF2 1 of 6 starts of Ru(C2H5)Cp(CO)2* didn't stay as they were. The lowest of those became Ru(C2H5)Cp(CO)* + CO*, 0.02 eV below the given state, which may be short-lived."]}, "run_times": ["a search for a fragment's layers with the learned potential PET-MAD (137 atoms): 3,325 s on 16 vCPUs (AMD EPYC).", "anneals by molecular dynamics, and relaxations with a learned potential, and not DFT (112 atoms): 113 s on one shared H100.", "relaxations with a learned potential, and not DFT (112 atoms): 1 s on one shared H100.", "rev-vdW-DF2 relaxation of a slab in our DFT code, 4 runs (112 atoms): 83 to 99 s each on 16 vCPUs (AMD EPYC).", "rev-vdW-DF2 single point on a slab in our DFT code, with a search for lower electronic states, 3 runs (112 atoms): 46 to 923 s each on 16 vCPUs (AMD EPYC).", "a search for a fragment's poses with the learned potential PET-MAD (122 atoms): 853 s on 16 vCPUs (AMD EPYC).", "a search for a step's saddles with the learned potential PET-MAD, 3 runs (123 to 135 atoms): 2,117 to 4,056 s each on 16 vCPUs (AMD EPYC, Intel Xeon).", "a search for a fragment's poses among spectators with the learned potential PET-MAD (134 atoms): 793 s on 16 vCPUs (AMD EPYC).", "rev-vdW-DF2 search for a saddle and its ends in our DFT code, with the learned potential PET-MAD choosing the steps, 2 runs (135 atoms): 2,090 to 2,683 s each on 16 vCPUs (AMD EPYC, Intel Xeon).", "r²SCAN+rVV10 single point on a slab in our DFT code, with a search for lower electronic states, 2 runs (112 to 135 atoms): 363 to 1,085 s each on 16 vCPUs (AMD EPYC, Intel Xeon).", "optB88-vdW single point on a slab in our DFT code, with a search for lower electronic states, 2 runs (112 to 135 atoms): 110 to 263 s each on 16 vCPUs (AMD EPYC, Intel Xeon).", "RPBE single point on a slab in our DFT code, with a search for lower electronic states, 2 runs (112 to 135 atoms): 75 to 139 s each on 16 vCPUs (AMD EPYC, Intel Xeon).", "a run of our DFT code that needed more memory (135 atoms): 845 s on 16 vCPUs (AMD EPYC).", "rev-vdW-DF2 single point on a slab in our DFT code, with a search for lower electronic states (135 atoms): 567 s on 32 vCPUs (Intel Xeon).", "rev-vdW-DF2 force constants of an adsorbate by finite differences in our DFT code, 4 runs (135 atoms): 1,287 to 2,921 s each on 16 vCPUs (AMD EPYC, Intel Xeon)."]}